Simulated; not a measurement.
{"formula": "CaCrSi4O10", "space_group": "P4/ncc", "property": "lattice thermal conductivity", "of": {"temperature_K": 300}, "method": {"name": "the phonons' Boltzmann equation with three-phonon, four-phonon and isotope scattering but none by spins, and wave-like tunnelling between branches, on forces from r²SCAN+U", "program": "The DFT code, and phono3py 4.13, with our own scripts for the force constants, the four-phonon rates and the isotopes' scattering", "known_error": "In our test of r²SCAN near 300 K on 44 crystals that are bonded in three dimensions, it lay typically 13% above single crystals' measured values and 50% above polycrystals', and one in ten was off by a factor of 2. None of those was a metal or a magnet, or held hydrogen. Our first tests had four-phonon rates from the quartic constants alone. With this record's method, on r²SCAN's or r²SCAN+rVV10's forces from the DFT code, 68 crystals' conductivities near 300 K lay a median of 12% above their measured values, and missed them by a factor of 1.3 on average. Most of those have no molecular ion."}, "notes": ["The conductivity is a mean over directions, for the perfect lattice as it is at 0 K, whether or not that survives to this temperature.", "The force constants were fitted to the forces in 22 randomly displaced supercells, with Born charges found by perturbation theory with PBEsol+U, on the crystal as relaxed in that, with a U of 2.8 eV on Cr.", "The forces are those of the antiferromagnetic state that was calculated, at 0 K. Heat that the spins carry is left out, and so is their scattering of phonons. That scattering would lower the lattice's part, above all where the spins are disordered. In our test at 300 K, MnF₂, MnO and MnTe, and NiO and Fe₂O₃ with a U, came out at 0.7 to 1.4 times their measured conductivities, but Cr₂O₃ at 3.4 times.", "The strongest bonds set the cubic forces' share, which says little of a loosely held atom.", "The carriers' medians are weighted by the heat that each mode carries, and that of the free path needn't be the product of the other two. These medians follow whichever modes still carry the heat, so more scattering can raise them.", "The carriers' speed along a direction is only its part that way, and the figures that name no direction are of the mean.", "Branches are counted from the lowest at each wavevector.", "The phonons' mesh has 75 wavevectors, and a listed mode's share of the heat is that of all its equivalent wavevectors together. The modes nearest Γ also stand for the longer waves that the mesh misses, so their shares, and those of the lowest frequencies, depend on the mesh. The four-phonon rates are sampled at random, so the lifetime and share of a mode that is scattered mostly that way can be far off.", "Tunnelling between branches is in the conductivity, and is left out of the shares of the heat and of the medians.", "The grains' walls are taken to scatter every phonon. The values by axis within one grain have the bulk crystal's tunnelling.", "An element's sites are numbered in the order in which the structure lists them.", "The heat capacity and the diffusivity too are the vibrations' alone.", "Wavevectors q are in the reciprocal axes of the conventional cell.", "The remaining notes are on the crystal's structure and ground state.", "In our tests on oxides, the gap in r²SCAN with a U missed measured ones by 0.5 eV on average, and was about as often too wide as too narrow.", "r²SCAN+U can choose the wrong magnetic order, or give one to a crystal that really has none."], "caution": "The crystal's structure or ground state is in some doubt; see the notes after the results.", "values": {"conductivity_W_per_m_K": 2.3, "conductivity_by_axis_W_per_m_K": {"a": 2.9, "b": 2.9, "c": 1.1}, "isotopically_pure_conductivity_W_per_m_K": 2.3, "conductivity_in_100_nm_grains_W_per_m_K": 2.1, "conductivity_by_axis_within_one_100_nm_grain_W_per_m_K": {"a": 2.6, "b": 2.6, "c": 1.0}, "frequency_below_which_heat_is_carried_in_100_nm_grains_cm-1": {"50%": 111, "90%": 409}, "percent_of_heat_by_the_lowest_three_branches_in_100_nm_grains": 19, "lattice_thermal_diffusivity_mm2_per_s": 1.1, "isochoric_heat_capacity_MJ_per_m3_K": 2.07, "heat_carriers": {"median_free_path_nm": 3.4, "median_speed_km_per_s": 2.5, "median_lifetime_ps": 1.5, "percent_of_heat_capacity_that_carries_half_the_heat": 3.3}, "heat_carriers_along_the_best_direction": {"median_speed_km_per_s": 2.1, "median_lifetime_ps": 1.5, "percent_of_heat_capacity_that_carries_half_the_heat": 2.0}, "heat_carriers_along_the_worst_direction": {"median_speed_km_per_s": 1.8, "median_lifetime_ps": 2.2, "percent_of_heat_capacity_that_carries_half_the_heat": 0.45}, "frequency_below_which_heat_is_carried_cm-1": {"50%": 101, "90%": 388}, "percent_of_heat_by_frequency_cm-1": {"0 to 100": 50, "100 to 200": 24, "200 to 300": 11, "300 to 400": 5, "400 to 500": 2, "500 to 600": 2, "600 to 700": 3, "over 700": 3}, "percent_of_heat_by_branch": {"1": 7, "2": 16, "3": 2, "4": 5, "5": 2, "6": 1, "7 to 192": 68}, "modes_that_carry_the_most_heat": [{"branch": 2, "at": "q = (1/5, 0, 0)", "equivalent_wavevectors": 4, "frequency_cm-1": 43, "speed_km_per_s": 4.3, "lifetime_ps": 14, "percent_of_heat": 9.7}, {"branch": 11, "at": "q = (1/5, 0, 0)", "equivalent_wavevectors": 4, "frequency_cm-1": 78, "speed_km_per_s": 6.3, "lifetime_ps": 3.4, "percent_of_heat": 4.9}, {"branch": 2, "at": "q = (1/5, 0, 1/3)", "equivalent_wavevectors": 8, "frequency_cm-1": 45, "speed_km_per_s": 3.5, "lifetime_ps": 5.0, "percent_of_heat": 3.5}, {"branch": 1, "at": "q = (1/5, 0, 0)", "equivalent_wavevectors": 4, "frequency_cm-1": 28, "speed_km_per_s": 3.0, "lifetime_ps": 8.7, "percent_of_heat": 2.8}, {"branch": 4, "at": "q = (1/5, 1/5, 1/3)", "equivalent_wavevectors": 8, "frequency_cm-1": 57, "speed_km_per_s": 3.8, "lifetime_ps": 3.0, "percent_of_heat": 2.3}, {"branch": 21, "at": "q = (1/5, 1/5, 1/3)", "equivalent_wavevectors": 8, "frequency_cm-1": 116, "speed_km_per_s": 5.1, "lifetime_ps": 1.3, "percent_of_heat": 1.7}, {"branch": 13, "at": "q = (2/5, 1/5, 1/3)", "equivalent_wavevectors": 16, "frequency_cm-1": 95, "speed_km_per_s": 3.1, "lifetime_ps": 2.1, "percent_of_heat": 1.7}, {"branch": 14, "at": "q = (2/5, 1/5, 1/3)", "equivalent_wavevectors": 16, "frequency_cm-1": 98, "speed_km_per_s": 3.2, "lifetime_ps": 1.6, "percent_of_heat": 1.4}], "heat_capacity_weighted_anharmonic_linewidth_percent_of_frequency": 2.8, "cubic_forces_at_classical_thermal_displacements_percent_of_harmonic": 14, "four_phonon_percent_of_heat_carrying_phonons_scattering": 16, "tunnelling_percent_of_conductivity": 34}, "structure": {"origin_choice": 2, "cell": {"a": 7.389, "c": 15.155}, "sites": [["Ca", "4b", 0.75, 0.25, 0], ["Cr", "4c", 0.25, 0.25, 0.0795], ["Si", "16g", 0.0022, 0.0781, 0.3526], ["O", "8f", 0.5428, 0.4572, 0.25], ["O", "16g", 0.0004, 0.1457, 0.0815], ["O", "16g", 0.0004, 0.2043, 0.8729]], "relaxed_in": "r²SCAN+U (U = 1 eV on Cr)", "starting_structure": "a measured one from the Crystallography Open Database"}, "ground_state": {"method": "r²SCAN+U", "program": "dft", "energy_above_hull_meV_per_atom": 24, "magnetic_order": "antiferromagnetic", "kind_of_order_is_decided_in_this_method": false}, "notes_on_the_results": {"notes": ["The isotopes' scattering is by Tamura's formula, with each atom's density of modes from our own sum over 5,208 wavevectors, in place of phono3py's widths.", "The four-phonon rates are our own sum of the golden rule. Beside the quartic constants, their amplitude has the cubic ones in second order, which cancel much of the quartic term where stiff bonds swing.", "Resonances, which the three-phonon rates already count, are subtracted from the four-phonon ones, and a rate that then falls below zero is set to zero.", "The mean conductivity may not be converged, since in the relaxation-time approximation it changes by 13% between a coarser mesh of phonons and this one.", "The values by direction may not be converged either, since the mesh of phonons has only 75 wavevectors.", "The conductivity would be 18% higher without four-phonon scattering, and unchanged in the relaxation-time approximation.", "Our own correction for the longest sound waves, which phono3py's mesh samples poorly, gives 9% of the conductivity.", "Tunnelling isn't calculated again for the mean values without four-phonon scattering, with one isotope of each element and in grains, but is held at 0.77 W/(m K).", "By the fitted force constants, the lowest optical mode at Γ is 45 cm⁻¹, moving the atoms mostly perpendicular to c, with 49% of its kinetic energy on O (19% on O3 and 17% on O2), 33% on Si and 12% on Cr; and the lowest mode of the waves that double the cell, at Z, is 27 cm⁻¹, moving the atoms mostly perpendicular to c, with 47% of its kinetic energy on O (18% on O3 and 16% on O2), 31% on Si and 13% on Cr. Under 40 cm⁻¹ the fit can be off by tens of cm⁻¹, and can hide a weak instability.", "A separate calculation of its harmonic spectrum, by frozen waves, found no imaginary mode at its own wavevectors.", "The remaining notes are on the crystal's structure and ground state.", "The lowest calculated mixture of competing phases rests on the fitted energy of Cr, with which that metal's compounds are usually off by 0.1 eV for each of its atoms, and seldom by over 0.3. Alloys and other metal-rich compounds of Cr are left out in r²SCAN+U, and one of them might lower the mixture.", "The magnetic order is undecided, since the lowest states are too close to rank with confidence.", "The gap depends on the order: in r²SCAN+U and on the same k-points, another state, with a net moment of 2.0 μB per formula unit, has a gap that is 0.14 eV narrower."]}, "run_times": {"this_property": ["Drawing of randomly displaced supercells: 4 s on 4 vCPUs (Intel Xeon).", "r²SCAN+U single point, 26 runs (spin-polarised): from 51 s (192 atoms, 2 k-points) to 5.2 min (320 atoms, 3 k-points) on 16 vCPUs (AMD EPYC), summing to 50 min.", "PBEsol+U single point, 3 runs (64 atoms, spin-polarised): from 27 s (18 k-points) to 66 s (75 k-points) on 16 vCPUs (AMD EPYC), summing to 2.1 min.", "PBEsol+U search for the lowest filling of the orbitals (64 atoms, 4 k-points, spin-polarised, light settings): 32 s on 4 vCPUs (AMD EPYC).", "PBEsol+U relaxation (64 atoms, 18 k-points, spin-polarised, 6 steps): 46 s on 16 vCPUs (AMD EPYC).", "PBEsol+U single point with band energies, 2 runs (64 atoms, 75 k-points, spin-polarised): 77 s (bands at 15 k-points) and 81 s (bands at 3 k-points) on 16 vCPUs (AMD EPYC).", "PBEsol+U DFPT permittivity and Born charges with their ground state (64 atoms, 18 k-points, 32-point k-mesh for the field's response in a reduced basis, spin-polarised): 11 min on 16 vCPUs (AMD EPYC).", "phono3py and our own script, phonon Boltzmann transport with three-phonon scattering and randomly sampled four-phonon processes, after a fit of force constants to given forces (64 atoms, 75 three-phonon q-points): 16 min on 16 vCPUs (AMD EPYC).", "Together these used 22 vCPU-hours."]}}